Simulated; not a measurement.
{"formula": "Sr2Cu4AgAs3", "space_group": "P-4m2", "property": "electric field gradients and quadrupole couplings", "method": {"name": "r²SCAN", "program": "dft", "known_error": "In our tests on 74 crystals, 83 quadrupole couplings of various elements lay typically 10% from the measured ones, and within 25% four times in five, though small ones can be far off."}, "notes": ["The gradients are for atoms at rest. Vzz is the tensor's principal value of largest size. A coupling is the size of eQVzz/h, for the isotope's tabulated quadrupole moment Q (Stone, IAEA, INDC(NDS)-0833, 2021). A site's number counts its element's sites in the structure's order."], "caution": "Some of these results are doubtful; see the notes after them.", "values": {"sites": {"Sr": {"Vzz_1e21_V_per_m2": 1.8, "asymmetry": 0.11, "isotope": "87Sr", "quadrupole_coupling_size_MHz": 13.2, "highest_NQR_line_MHz": 2.21}, "Cu1": {"Vzz_1e21_V_per_m2": 0.19, "asymmetry": 0.0, "Vzz_axis": "along c", "isotope": "63Cu", "quadrupole_coupling_size_MHz": 0.992, "highest_NQR_line_MHz": 0.496}, "Cu2": {"Vzz_1e21_V_per_m2": 0.52, "asymmetry": 0.0, "Vzz_axis": "along c", "isotope": "63Cu", "quadrupole_coupling_size_MHz": 2.79, "highest_NQR_line_MHz": 1.39}, "Cu3": {"Vzz_1e21_V_per_m2": 5.54, "asymmetry": 0.42, "Vzz_axis": "at right angles to c", "isotope": "63Cu", "quadrupole_coupling_size_MHz": 29.5, "highest_NQR_line_MHz": 15.2}, "Ag": {"Vzz_1e21_V_per_m2": 10.1, "asymmetry": 0.0}, "As1": {"Vzz_1e21_V_per_m2": -13.1, "asymmetry": 0.0, "isotope": "75As", "quadrupole_coupling_size_MHz": 98.6, "highest_NQR_line_MHz": 49.3}, "As2": {"Vzz_1e21_V_per_m2": 3.64, "asymmetry": 0.41, "isotope": "75As", "quadrupole_coupling_size_MHz": 27.3, "highest_NQR_line_MHz": 14.0}}}, "structure": {"cell": {"a": 4.293, "c": 10.169}, "sites": [["Sr", "2g", 0, 0.5, 0.2412], ["Cu", "1a", 0, 0, 0], ["Cu", "1b", 0.5, 0.5, 0], ["Cu", "2g", 0, 0.5, 0.6327], ["Ag", "1c", 0.5, 0.5, 0.5], ["As", "1d", 0, 0, 0.5], ["As", "2g", 0, 0.5, 0.8687]], "relaxed_in": "r²SCAN", "starting_structure": "a calculated one from the Alexandria database"}, "ground_state": {"method": "r²SCAN", "program": "dft", "energy_above_hull_meV_per_atom": 56, "magnetic_order": "none"}, "notes_on_the_results": {"notes": ["At Cu1, a coarser mesh of k-points changes the gradient by 8%.", "By Löwdin's projections, Cu1's d orbitals hold 9.76 electrons, and dxy + dx²−y² − (dxz + dyz)/2 − dz² is +0.02, with z along the axis of Vzz; Cu2's d orbitals hold 9.76 electrons, and dxy + dx²−y² − (dxz + dyz)/2 − dz² is +0.01, with z along the axis of Vzz; Cu3's d orbitals hold 9.76 electrons, and dxy + dx²−y² − (dxz + dyz)/2 − dz² is 0.00, with z along the axis of Vzz. These counts move charge from anions to cations, so they compare only between sites with like neighbours, and to about 0.03 electron. A positive imbalance makes Vzz more positive, but uneven p orbitals, which aren't counted, often outweigh it.", "At Sr, Ag, As1 and As2, a coarser mesh of k-points may change the gradient by up to a quarter, or by 0.04 × 10²¹ V/m² where it is small."]}, "run_times": {"this_property": ["r²SCAN single point with electric field gradients (10 atoms, 2,250 k-points): 39 s on 16 vCPUs (AMD EPYC).", "r²SCAN single point with electric field gradients (10 atoms, 968 k-points): 81 s on 4 vCPUs (AMD EPYC).", "r²SCAN single point (10 atoms, 486 k-points): 58 s on 4 vCPUs (AMD EPYC).", "Together these used 20 vCPU-minutes."]}}